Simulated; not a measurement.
{"formula": "SrSO4", "space_group": "Pnma", "property": "elastic stiffness", "method": {"name": "r²SCAN, from the stresses under small strains with the atoms relaxed, at 0 K", "program": "dft", "known_error": "In our tests of r²SCAN on semiconductors and insulators without moments, the bulk modulus was typically 6% from the measured one (167 crystals), and the shear modulus 4%, mostly too high (57)."}, "notes": ["The remaining notes are on the crystal's structure and ground state.", "The gap in r²SCAN is typically 20 to 30% too narrow, by our tests."], "caution": "Some of these results are doubtful; see the notes after them.", "values": {"bulk_modulus_GPa": null, "shear_modulus_GPa": null, "young_modulus_GPa": null, "poisson_ratio": null, "elastically_stable": null, "elastic_constants_GPa": null, "density_g_per_cm3": 3.96}, "measured": ["Measured: density 4 g/cm³ (celestine).", "Measured: density 3.96 g/cm³ (celestine)."], "structure": {"cell": {"a": 8.361, "b": 5.353, "c": 6.883}, "sites": [["Sr", "4c", 0.1838, 0.25, 0.1572], ["S", "4c", 0.0629, 0.25, 0.6842], ["O", "4c", 0.1952, 0.25, 0.542], ["O", "4c", 0.4057, 0.25, 0.9095], ["O", "8d", 0.0781, 0.0249, 0.8104]], "relaxed_in": "r²SCAN", "starting_structure": "a measured one from the Crystallography Open Database"}, "ground_state": {"method": "r²SCAN", "program": "dft", "energy_above_hull_meV_per_atom": 0, "magnetic_order": "none"}, "notes_on_the_results": {"notes": ["A strain of about 1% moves atoms by up to 0.18 Å, too far for the stresses to be taken as linear in it, so there are no reliable elastic constants. The crystal is very soft along that motion, or unstable. Atoms of the site O2, counting that element's sites in the structure's order, move furthest, one of them roughly along [02−1], under the strain ε₁ = +1%, ε₄ = +1.5% (x along a and y in the plane of a and b).", "A linear fit to the stresses all the same gives, in GPa, C₁₁ = 112, C₁₂ = 50.4, C₁₃ = 50.2, C₂₂ = 98.7, C₂₃ = 37.3, C₃₃ = 126, C₄₄ = −2.5, C₅₅ = 42.4, C₆₆ = 25.7 (atoms relaxed under strains of about 1%, x along a and y in the plane of a and b). By those the crystal would be mechanically unstable. These numbers may be far off, and don't count as results."]}, "run_times": {"this_property": ["r²SCAN relaxation in a fixed cell for the elastic constants, 6 runs (24 atoms, 72 k-points): from 17 s (6 steps) to 26 s (8 steps) on 16 vCPUs, summing to 2.0 min."]}}